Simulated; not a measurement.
{"formula": "Rb3In3RuO8", "space_group": "R-3m", "property": "effective masses", "method": {"name": "r²SCAN without spin–orbit coupling or phonons, as the bare bands' conductivity masses, averaged over each edge's carriers at 300 K", "program": "The DFT code and BoltzTraP2 26.3.1"}, "notes": ["A carrier's mass is the harmonic mean over directions.", "The distance to the next band is the least at one k-point, among the states within 0.1 eV of the edge.", "The masses are averaged over magnetic domains.", "Spin–orbit coupling on its heavy atoms can change the masses markedly.", "The moments are held in their order, which a real crystal may have lost at 300 K. Another order, even of nearly the same energy, can halve or double a heavy mass.", "Values are capped at 50 mₑ. A heavier mass is only rough, and the interpolation's noise can make it far too light.", "The remaining notes are on the crystal's structure and ground state.", "r²SCAN can choose the wrong magnetic order, or give one to a crystal that really has none."], "caution": "Some of these results are doubtful; see the notes after them.", "values": {"electron_mass_mₑ": 7.4, "electron_masses_by_direction_mₑ": {"in the ab plane": 5.0, "along c": "over 50"}, "electron_density_of_states_mass_mₑ": 10, "effective_density_of_conduction_states_at_300_K_per_cm3": 8.5e+20, "distance_to_the_next_conduction_band_of_its_spin_eV": 0.0, "hole_mass_mₑ": 15, "hole_masses_by_direction_mₑ": {"in the ab plane": 10, "along c": "over 50"}, "hole_density_of_states_mass_mₑ": 14, "effective_density_of_valence_states_at_300_K_per_cm3": 1.3e+21, "distance_to_the_next_valence_band_of_its_spin_eV": 0.57}, "structure": {"cell": {"a": 6.541, "c": 19.37}, "sites": [["Rb", "9d", 0.5, 0, 0.5], ["In", "9e", 0.5, 0, 0], ["Ru", "3a", 0, 0, 0], ["O", "6c", 0, 0, 0.2764], ["O", "18h", 0.155, 0.845, 0.0542]], "relaxed_in": "r²SCAN", "starting_structure": "a calculated one from the Alexandria database"}, "ground_state": {"method": "r²SCAN", "program": "dft", "energy_above_hull_meV_per_atom": 25, "magnetic_order": "antiferromagnetic", "kind_of_order_is_decided_in_this_method": false}, "notes_on_the_results": {"notes": ["Electrons: 5.02 mₑ in the ab plane and 140 along c, with a harmonic mean of 7.39. Their density-of-states mass, with all bands and valleys, is 10.4 mₑ. At the edge's own wavevector, the next band of its spin lies 0.15 eV higher. Among the states within 0.1 eV of the edge, that vertical distance falls to zero.", "Holes: 10.3 mₑ in the ab plane and 150 along c, with a harmonic mean of 15.0. Their density-of-states mass, with all bands and valleys, is 13.6 mₑ. At the edge's own wavevector, the next band of its spin lies 0.61 eV lower. Among the states within 0.1 eV of the edge, that vertical distance falls to about 0.57 eV.", "The gap of these bands, 0.54 eV, is well under HSE06's, 2.04, but HSE06 can overstate the gaps of such compounds, so either may be the nearer.", "The real crystal may be a metal, without these band edges.", "The magnetic cell is twice as large as the crystal's primitive cell. That folds the bands, so the next band can be the same one, brought from another wavevector.", "The remaining notes are on the crystal's structure and ground state.", "The magnetic order is undecided, since the lowest states are too close to rank with confidence.", "The gap depends on the order: in r²SCAN and on the same k-points, another state, with a net moment of 2.0 μB per formula unit, has a gap that is 0.07 eV narrower.", "Without a U, the gap in r²SCAN of a compound with moments on an open d shell can be several times too narrow.", "The ground state leaves out spin–orbit coupling, which is strong on Ru, and can change or remove the moments, and with them the order and any gap."], "on_the_method": {"known_error": "We have no test on magnets or on bands as narrow as its electrons' and holes', whose masses depend strongly on the functional, and whose real carriers often hop as small polarons."}}, "run_times": {"this_property": ["r²SCAN single point with band energies, 6 runs (30 atoms, 100 k-points, spin-polarised): from 26 s (bands at 1 k-point) to 4.0 min (bands at 320 k-points) on 16 vCPUs (Intel Xeon), summing to 13 min.", "BoltzTraP2, band interpolation and Boltzmann transport (30 atoms, 6 bands, 531 irreducible k-points): 5 s on 4 vCPUs (AMD EPYC).", "Together these used 3.4 vCPU-hours."]}}